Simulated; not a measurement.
{"formula": "Ag8ZnAl2", "space_group": "C2/m", "property": "Bader charges", "method": {"name": "r²SCAN, with Bader's analysis of the density", "program": "our DFT code", "known_error": "In our tests on over 100 crystals, our DFT code's and VASP's mean charges of an element differed by 0.01 e in the median, and by about 0.3 e at most, in perchlorates, where our DFT code's match a calculation with all the electrons."}, "notes": ["Sites are numbered by element in the order of the structure's list, and are given only where an element's atoms differ by 0.05 e or more.", "A Bader charge is not an oxidation state: in a salt it's usually smaller, and in an alloy it also counts how the atoms share the space.", "Our own script averages the atoms' charges, and gives any maximum of the density on a bond between two like atoms of a non-metal or metalloid to those atoms.", "Electrons between the atoms, as in an electride, count as an atom's unless the density has a maximum there."], "values": {"mean_charges_e": {"Ag": -0.31, "Zn": 0.33, "Al": 1.07}, "charges_of_unlike_sites_e": {"Ag1": -0.37, "Ag2": -0.29, "Ag3": -0.4, "Ag4": -0.18}, "mean_basin_volumes_Å3": {"Ag": 18.2, "Zn": 13.9, "Al": 11.2}}, "structure": {"cell": {"a": 14.247, "b": 4.169, "c": 6.416, "beta": 107.35}, "sites": [["Ag", "4i", 0.0966, 0, 0.4539], ["Ag", "4i", 0.1795, 0, 0.921], ["Ag", "4i", 0.3582, 0, 0.8023], ["Ag", "4i", 0.4538, 0, 0.2687], ["Zn", "2a", 0, 0, 0], ["Al", "4i", 0.2771, 0, 0.3578]], "relaxed_in": "r²SCAN", "starting_structure": "a calculated one from the Alexandria database"}, "ground_state": {"method": "r²SCAN", "program": "our DFT code", "energy_above_hull_meV_per_atom": 29, "magnetic_order": "none"}, "run_times": {"this_property": ["Our DFT code, r²SCAN single point with Bader charges (11 atoms, 540 k-points): 19 s on 16 vCPUs (AMD EPYC)."]}}